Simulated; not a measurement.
{"formula": "Hg(HF2)2", "space_group": "Fddd", "property": "spin–orbit splittings at the band edges", "method": {"name": "r²SCAN with spin–orbit coupling", "program": "dft", "known_error": "In our tests on 11 semiconductors with no atom heavier than tellurium, r²SCAN's split-off energies were typically 5% under the measured ones (in Carrier and Wei, arXiv:cond-mat/0403409), while its gaps are usually too narrow, and its spin splittings have had only one test against measurement (Sakano et al., arXiv:1205.3005)."}, "notes": ["The bands, and so the gap, were made self-consistent with spin–orbit coupling, with no atom moved.", "The crystal has an inversion, which with time reversal keeps every level twofold, so no band's spins are split.", "Coordinates of k are in the reciprocal axes of the conventional cell.", "The remaining notes are on the crystal's structure and ground state.", "The gap of a halide in r²SCAN is typically 25 to 35% too narrow, by our tests.", "With spin–orbit coupling a gap in r²SCAN is usually too narrow, so it needn't be nearer the real one than the gap without."], "caution": "The crystal's structure or ground state is in some doubt; see the notes after the results.", "values": {"r²SCAN_gap_without_the_coupling_eV": 3.31, "r²SCAN_gap_with_the_coupling_eV": 3.04, "valence_top_at": "near k = (0.58, 0, 0)", "conduction_bottom_at": "Γ", "valence_spin_splitting_meV": 0, "valence_spin_splitting_coefficient_α_eV_Å": 0, "conduction_spin_splitting_meV": 0, "conduction_spin_splitting_coefficient_α_eV_Å": 0}, "structure": {"origin_choice": 2, "cell": {"a": 5.579, "b": 10.322, "c": 10.62}, "sites": [["Hg", "8a", 0.125, 0.125, 0.125], ["H", "16g", 0.125, 0.125, 0.5042], ["F", "32h", 0.0319, 0.3048, 0.9929]], "relaxed_in": "r²SCAN", "starting_structure": "a calculated one, made by putting other elements into a structure from the Materials Project or the Crystallography Open Database and relaxing it with the learned potential PET-OMat"}, "ground_state": {"method": "r²SCAN", "program": "dft", "energy_above_hull_meV_per_atom": 0, "magnetic_order": "none"}, "notes_on_the_results": {"notes": ["Without the coupling, neither edge is a threefold level that lies clear of the other bands, so no split-off energy is given.", "The remaining notes are on the crystal's structure and ground state.", "Learned potentials relaxed some other structures of this formula and put them higher, and DFT didn't calculate them, so one may still be lower."]}, "run_times": {"this_property": ["r²SCAN+SOC single point with band energies (14 atoms, 4×4×4 k-mesh, with a search for the band edges over many further k-points): 6 s on 16 vCPUs (AMD EPYC)."]}}